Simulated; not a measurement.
{"formula": "NaBa4Al2B8O18Br3", "space_group": "P4_2nm", "property": "electric field gradients and quadrupole couplings", "method": {"name": "r²SCAN", "program": "dft", "known_error": "In our tests on 74 crystals, 83 quadrupole couplings of various elements lay typically 10% from the measured ones, and within 25% four times in five, though small ones can be far off."}, "notes": ["The gradients are for atoms at rest. Vzz is the tensor's principal value of largest size. A coupling is the size of eQVzz/h, for the isotope's tabulated quadrupole moment Q (Stone, IAEA, INDC(NDS)-0833, 2021). A site's number counts its element's sites in the structure's order.", "The remaining notes are on the crystal's structure and ground state.", "The gap in r²SCAN is typically 20 to 30% too narrow, by our tests."], "caution": "Some of these results are doubtful; see the notes after them.", "values": {"sites": {"Na": {"Vzz_1e21_V_per_m2": -1.38, "asymmetry": 0.1, "isotope": "23Na", "quadrupole_coupling_size_MHz": 3.48, "highest_NQR_line_MHz": 1.74}, "Ba": {"Vzz_1e21_V_per_m2": 8.71, "asymmetry": 0.97, "isotope": "137Ba", "quadrupole_coupling_size_MHz": 49.7, "highest_NQR_line_MHz": 28.5}, "Al": {"Vzz_1e21_V_per_m2": -0.5, "asymmetry": 0.02, "isotope": "27Al", "quadrupole_coupling_size_MHz": 1.79, "highest_NQR_line_MHz": 0.537}, "B1": {"Vzz_1e21_V_per_m2": -0.55, "asymmetry": 0.11, "isotope": "11B", "quadrupole_coupling_size_MHz": 0.535, "highest_NQR_line_MHz": 0.268}, "B2": {"Vzz_1e21_V_per_m2": -0.72, "asymmetry": 0.73, "isotope": "11B", "quadrupole_coupling_size_MHz": 0.71, "highest_NQR_line_MHz": 0.385}, "B3": {"Vzz_1e21_V_per_m2": 2.53, "asymmetry": 0.19, "isotope": "11B", "quadrupole_coupling_size_MHz": 2.48, "highest_NQR_line_MHz": 1.25}, "O1": {"Vzz_1e21_V_per_m2": 6.55, "asymmetry": 0.59, "isotope": "17O", "quadrupole_coupling_size_MHz": 4.06, "highest_NQR_line_MHz": 1.15}, "O2": {"Vzz_1e21_V_per_m2": -7.38, "asymmetry": 0.97, "isotope": "17O", "quadrupole_coupling_size_MHz": 4.57, "highest_NQR_line_MHz": 1.21}, "O3": {"Vzz_1e21_V_per_m2": 7.22, "asymmetry": 0.06, "isotope": "17O", "quadrupole_coupling_size_MHz": 4.47, "highest_NQR_line_MHz": 1.34}, "O4": {"Vzz_1e21_V_per_m2": 7.48, "asymmetry": 0.1, "isotope": "17O", "quadrupole_coupling_size_MHz": 4.63, "highest_NQR_line_MHz": 1.39}, "O5": {"Vzz_1e21_V_per_m2": 6.59, "asymmetry": 0.58, "isotope": "17O", "quadrupole_coupling_size_MHz": 4.08, "highest_NQR_line_MHz": 1.16}, "O6": {"Vzz_1e21_V_per_m2": 7.7, "asymmetry": 0.15, "isotope": "17O", "quadrupole_coupling_size_MHz": 4.77, "highest_NQR_line_MHz": 1.42}, "Br1": {"Vzz_1e21_V_per_m2": -5.32, "asymmetry": 0.56, "Vzz_axis": "at right angles to c", "isotope": "79Br", "quadrupole_coupling_size_MHz": 39.7, "highest_NQR_line_MHz": 20.9}, "Br2": {"Vzz_1e21_V_per_m2": -7.48, "asymmetry": 0.96, "Vzz_axis": "along c (towards a neighbouring Br)", "isotope": "79Br", "quadrupole_coupling_size_MHz": 55.8, "highest_NQR_line_MHz": 32.0}}}, "structure": {"cell": {"a": 12.225, "c": 6.882}, "sites": [["Na", "2a", 0, 0, 0.0114], ["Ba", "8d", 0.0212, 0.2737, 0.3514], ["Al", "4c", 0.2057, 0.2057, 0.8443], ["B", "4c", 0.2724, 0.2724, 0.2161], ["B", "4c", 0.3192, 0.3192, 0.5483], ["B", "8d", 0.0308, 0.7699, 0.8137], ["O", "4c", 0.2037, 0.2037, 0.0999], ["O", "4c", 0.2513, 0.2513, 0.4234], ["O", "4c", 0.3006, 0.3006, 0.7507], ["O", "8d", 0.0599, 0.802, -0.0003], ["O", "8d", 0.0749, 0.2379, 0.7568], ["O", "8d", 0.11, 0.7494, 0.6767], ["Br", "2a", 0, 0, 0.4292], ["Br", "4b", 0, 0.5, 0.0845]], "relaxed_in": "r²SCAN", "starting_structure": "a measured one from the Crystallography Open Database"}, "ground_state": {"method": "r²SCAN", "program": "dft", "energy_above_hull_meV_per_atom": 0, "magnetic_order": "none"}, "notes_on_the_results": {"notes": ["By Löwdin's projections, Br1's p orbital along the axis of Vzz holds 1.83 electrons, and the two across it 1.83 each on average; Br2's p orbital along the axis of Vzz holds 1.84 electrons, and the two across it 1.80 each on average. These counts move charge from anions to cations, so they compare only between sites with like neighbours, and to about 0.03 electron. In our tests an imbalance of under 0.2 electron followed the gradient poorly.", "Where the asymmetry is near 1, Vzz's sign and axis say little."]}, "run_times": {"this_property": ["r²SCAN single point with electric field gradients (72 atoms, 54 k-points): 48 s on 16 vCPUs (AMD EPYC).", "r²SCAN single point (72 atoms, 54 k-points): 75 s on 16 vCPUs (AMD EPYC).", "Together these used 33 vCPU-minutes."]}}